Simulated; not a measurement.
{"material": "amorphous Si₁O₁.₂₂N₀.₅₂ on monolayer MoS₂", "family": "amorphous insulators on monolayer channels", "design": {"channel": "MoS2", "host": "Si", "guest": null, "share": 0.3, "nitrogen": 0.3}, "what": "one periodic stack of amorphous Si₁O₁.₂₂N₀.₅₂ and monolayer MoS₂, with two interfaces", "formula": "Mo12H8N26O61S24Si48", "method": "A stack is periodic, with one perfect trigonal prismatic sheet of 12 formula units between the two faces of a film of the insulator. The film was melted and quenched alone by the learned potential PET-MAD, with every mass set to 25 u, and four hydrogens on each face, which extra anions balance (two H₂O in an oxide). Restraints kept it within 21 Å, the anions apart, and each hydrogen on an anion near its face. That potential, with D3's dispersion, laid the sheet on the film and set the stack's height. Then r²SCAN+rVV10 relaxed its atoms for up to about eight steps at Γ, and r²SCAN at one other k-point lined up the sheet and the film's middle by the potentials at their atoms. The insulator's edges are medians over 6 cells of the glass alone, which PET-MAD quenched and r²SCAN relaxed. They are from PBE0 with 1/ε∞ of exact exchange, in one snapshot of PET-MAD's zero-point and 300 K vibrations. The sheet is cut from the 2H crystal, as r²SCAN+rVV10 relaxes that. Its edges are the free sheet's in HSE06, each moved as spin–orbit coupling moves r²SCAN's. The code is our DFT code, but for the crystal, the spin–orbit shifts and the glass's ε∞, which are VASP's. VASP is version 6.6.1, in our patched build r9 for the channel, and its unpatched build for the permittivity. Stacks and cells of the glass are tested by their structures, with limits of our own, and those that fail are left out of the means. A stack fails if its film flew apart in the melt, if its film is polarised, if it holds a molecule of N₂, or if it partly crystallised. A cell of the glass fails for either of the last two reasons, and also counts as partly crystallised if neighbouring cations' bond-order vectors q₆ overlap by over 0.5 on average. One with a bond between two anions is also run in r²SCAN on 2×2×2 k-points, and fails unless it has a gap of at least 0.5 eV there. Any that fail several tests are counted under only one. The method's own check against measurements was made without these tests. A film counts as polarised if its ions' formal charges, such as −2 for O, add up to a dipole of over 15 e Å, or if its potential varies by over 1 eV with depth. That potential is r²SCAN's at the atoms, less the bulk glass's, averaged over each of six layers 3 Å deep, and without the part that the two surfaces share in the median of this design's films. In 1 of the 6 cells of the glass that count, the conduction edge passes over a different number of empty levels in the snapshot than at rest, so its shift with the vibrations is partly a change of level.", "check_against_measurements": {"summary": "This method failed its check, against 20 barriers for holes by photoemission on MoS₂ and WS₂ of one or more layers. A change of insulator was 1.31 eV off (root mean square), where 0.5 was allowed and predicting no change gives 1.28. The values were 1.0 eV off, and the worst, one each of TiO₂ and ZnO, 2.5 eV. Three changes of channel on silica were 0.95 eV off, against 0.57. Six conduction edges by internal photoemission were from 0.4 eV too low to 1.4 eV too high. These figures are from before hydrogen was tethered to the anions in the melt. The channel's gap, which the barrier for electrons subtracts, is unchecked, as are the density, the permittivity and the bonds.", "properties": {}}, "caveats": ["A stack has a gap if r²SCAN gives it over 0.3 eV at its one k-point. The others are averaged in, and the mean is unsound if they are the majority.", "By our own rule, a cell is partly crystallised if its cations' strongest Bragg peak is over half a perfect crystal's. Glassy ones have 0.15 to 0.4 of it, and some lie between.", "The hybrid's gaps of these glasses can miss those of real films by about 2 eV either way. Silica's is 9.9 eV against a measured 8.9 (Afanas'ev and Stesmans, 2000).", "The quick quench leaves defects in some films, such as molecules of water, or silicon with under four anions."], "caution": "Some of these results are doubtful; see the notes after them.", "against_photoemission": "This very pair wasn't compared. In the check's SiO₂ on monolayer MoS₂, the insulator's conduction edge over the channel's valence edge is 1.41 eV above one group's measured value. In the check's SiO₂ on multilayer MoS₂, the insulator's conduction edge over the channel's valence edge is 0.97 eV above one group's measured value. Nitrogen moves the valence edge, and this design may miss by another amount.", "this_stack": {"electron_barrier_ev": 3.118, "hole_barrier_ev": 1.368, "r2scan_gap_at_one_k_point_ev": 1.287}, "mean_of_all_stacks": {"electron_barrier_ev": 3.136, "hole_barrier_ev": 1.351, "percent_with_a_gap": 66.667}, "stacks_in_the_mean": "3 of 16", "partly_crystallised": false, "strongest_bragg_peak_of_the_cations": 0.236, "closest_pair_across_without_hydrogen": {"atoms": "S–N", "angstrom": 3.21}, "hydrogens_on_no_anion": 0, "oxygens_with_two_or_more_hydrogens": 0, "silicons_with_under_four_anions": 4, "quench_ps": 13.8, "structure_from_learned_potential": {"lattice_angstrom": [[11.0, 0.0, 0.0], [-5.5, 9.526, 0.0], [0.0, 0.0, 28.106]], "sites_fractional": [["Mo", 0.173, 0.6746, 0.0481], ["S", 0.8404, 0.3409, 0.9927], ["S", 0.8407, 0.3429, 0.1032], ["Mo", 0.3404, 0.0102, 0.0484], ["S", 0.0076, 0.6757, 0.9924], ["S", 0.0054, 0.6747, 0.1029], ["Mo", 0.1734, 0.1752, 0.0481], ["S", 0.8405, 0.8425, 0.9926], ["S", 0.8402, 0.8414, 0.1033], ["Mo", 0.3405, 0.5086, 0.048], ["S", 0.0069, 0.175, 0.9929], ["S", 0.0074, 0.1756, 0.1036], ["Mo", 0.5089, 0.8423, 0.0484], ["S", 0.1731, 0.5075, 0.9931], ["S", 0.1737, 0.5086, 0.1035], ["Mo", 0.5074, 0.3425, 0.0476], ["S", 0.1738, 0.009, 0.9928], ["S", 0.1727, 0.0086, 0.1034], ["Mo", 0.674, 0.6754, 0.0477], ["S", 0.3398, 0.3418, 0.9925], ["S", 0.3406, 0.3422, 0.1032], ["Mo", 0.8409, 0.0086, 0.0483], ["S", 0.507, 0.6758, 0.9927], ["S", 0.5076, 0.6749, 0.1033], ["Mo", 0.6745, 0.1753, 0.0483], ["S", 0.3416, 0.844, 0.9938], ["S", 0.3415, 0.843, 0.1028], ["Mo", 0.8401, 0.5084, 0.0474], ["S", 0.508, 0.1751, 0.9927], ["S", 0.5079, 0.1768, 0.1034], ["Mo", 0.0065, 0.8417, 0.0478], ["S", 0.6738, 0.5092, 0.992], ["S", 0.6743, 0.5094, 0.1025], ["Mo", 0.0067, 0.3413, 0.0482], ["S", 0.6749, 0.0091, 0.9932], ["S", 0.675, 0.0094, 0.1037], ["Si", 0.6451, 0.4253, 0.4578], ["O", 0.2179, 0.6032, 0.679], ["Si", 0.9028, 0.0364, 0.313], ["O", 0.5134, 0.3849, 0.7534], ["O", 0.9618, 0.1923, 0.3375], ["Si", 0.2062, 0.3972, 0.8095], ["Si", 0.7243, 0.9861, 0.7319], ["Si", 0.1551, 0.6822, 0.7115], ["O", 0.9593, 0.6589, 0.361], ["N", 0.7186, 0.4615, 0.3101], ["O", 0.5561, 0.404, 0.6588], ["Si", 0.3657, 0.6987, 0.3959], ["O", 0.7386, 0.9909, 0.326], ["O", 0.4332, 0.5723, 0.5326], ["N", 0.3185, 0.7095, 0.8922], ["O", 0.2023, 0.1302, 0.4081], ["N", 0.3924, 0.0273, 0.5358], ["O", 0.545, 0.678, 0.8676], ["O", 0.2882, 0.3094, 0.4862], ["O", 0.1512, 0.3357, 0.7552], ["Si", 0.4369, 0.8374, 0.7555], ["Si", 0.878, 0.4615, 0.7464], ["Si", 0.9936, 0.8506, 0.5837], ["Si", 0.4983, 0.3026, 0.806], ["O", 0.0926, 0.9679, 0.8602], ["Si", 0.6401, 0.1786, 0.7499], ["O", 0.1379, 0.7499, 0.8339], ["O", 0.4779, 0.8707, 0.3987], ["O", 0.1902, 0.9067, 0.3685], ["N", 0.7511, 0.0507, 0.6784], ["O", 0.1092, 0.9176, 0.2468], ["O", 0.6834, 0.1857, 0.5488], ["O", 0.1533, 0.5052, 0.8262], ["Si", 0.8944, 0.1608, 0.6547], ["Si", 0.5098, 0.6265, 0.4714], ["Si", 0.2329, 0.6758, 0.8392], ["O", 0.7603, 0.2535, 0.3464], ["N", 0.8457, 0.0478, 0.5077], ["O", 0.1702, 0.4473, 0.5175], ["Si", 0.9006, 0.6826, 0.6771], ["O", 0.4659, 0.3129, 0.2663], ["N", 0.5848, 0.0018, 0.753], ["O", 0.2531, 0.1423, 0.3194], ["O", 0.833, 0.7558, 0.7083], ["O", 0.8799, 0.3102, 0.4707], ["O", 0.3731, 0.9831, 0.2448], ["Si", 0.9752, 0.8888, 0.2775], ["Si", 0.6817, 0.3645, 0.6677], ["O", 0.5938, 0.2245, 0.7011], ["Si", 0.447, 0.3684, 0.7019], ["O", 0.903, 0.8223, 0.534], ["N", 0.0644, 0.2099, 0.6663], ["O", 0.0478, 0.556, 0.7463], ["Si", 0.8204, 0.291, 0.5794], ["O", 0.6714, 0.4931, 0.2116], ["O", 0.6997, 0.6558, 0.3606], ["Si", 0.2819, 0.8691, 0.5493], ["N", 0.8076, 0.9401, 0.767], ["O", 0.3767, 0.4847, 0.8077], ["Si", 0.4794, 0.7811, 0.8652], ["N", 0.6933, 0.6575, 0.7941], ["Si", 0.5497, 0.1306, 0.5129], ["N", 0.9927, 0.9572, 0.3355], ["N", 0.6224, 0.8099, 0.4675], ["O", 0.1348, 0.8358, 0.5735], ["N", 0.0189, 0.025, 0.5858], ["O", 0.0886, 0.046, 0.4903], ["O", 0.9705, 0.8165, 0.786], ["Si", 0.2247, 0.6006, 0.4942], ["N", 0.5996, 0.8536, 0.5668], ["Si", 0.7998, 0.1363, 0.3581], ["O", 0.9071, 0.9838, 0.2584], ["O", 0.5066, 0.2104, 0.3447], ["Si", 0.9199, 0.4619, 0.4945], ["Si", 0.7551, 0.5659, 0.8271], ["Si", 0.1558, 0.0329, 0.3608], ["N", 0.3965, 0.7684, 0.8106], ["O", 0.5873, 0.2222, 0.7968], ["O", 0.6872, 0.3998, 0.4038], ["Si", 0.8221, 0.799, 0.7637], ["Si", 0.1315, 0.7451, 0.3522], ["Si", 0.6694, 0.9229, 0.5164], ["O", 0.8982, 0.731, 0.6225], ["N", 0.567, 0.5201, 0.4594], ["O", 0.7469, 0.3268, 0.6235], ["Si", 0.9579, 0.9907, 0.5266], ["O", 0.2138, 0.6779, 0.3806], ["Si", 0.1636, 0.1822, 0.4563], ["N", 0.1709, 0.7406, 0.294], ["Si", 0.0253, 0.8051, 0.8383], ["O", 0.1847, 0.7469, 0.2018], ["O", 0.044, 0.2217, 0.4428], ["Si", 0.4109, 0.2684, 0.3212], ["O", 0.4376, 0.4071, 0.351], ["O", 0.8022, 0.5023, 0.4828], ["Si", 0.1898, 0.1278, 0.8422], ["N", 0.2404, 0.319, 0.5843], ["O", 0.3552, 0.4628, 0.6924], ["N", 0.5847, 0.4442, 0.8447], ["N", 0.8196, 0.5055, 0.6953], ["O", 0.2883, 0.817, 0.7355], ["O", 0.4192, 0.6476, 0.6222], ["N", 0.1327, 0.2452, 0.8454], ["N", 0.8785, 0.6796, 0.8671], ["Si", 0.2804, 0.3961, 0.5327], ["Si", 0.2141, 0.8515, 0.2465], ["Si", 0.6101, 0.4661, 0.2649], ["N", 0.3488, 0.6227, 0.4506], ["O", 0.5907, 0.0123, 0.4839], ["Si", 0.0857, 0.2006, 0.6026], ["Si", 0.1926, 0.2958, 0.7051], ["Si", 0.4455, 0.7116, 0.5682], ["N", 0.7666, 0.0774, 0.4155], ["O", 0.5619, 0.5795, 0.2825], ["O", 0.9186, 0.4365, 0.5517], ["O", 0.6023, 0.9362, 0.8804], ["Si", 0.54, 0.5708, 0.8269], ["O", 0.0684, 0.7425, 0.6846], ["O", 0.2934, 0.2266, 0.7031], ["Si", 0.611, 0.9353, 0.4335], ["Si", 0.3733, 0.6226, 0.6765], ["N", 0.3032, 0.7249, 0.5417], ["Si", 0.8861, 0.1686, 0.4607], ["O", 0.8144, 0.2897, 0.7478], ["N", 0.9239, 0.2239, 0.5994], ["O", 0.0765, 0.5902, 0.4784], ["O", 0.827, 0.4968, 0.7953], ["N", 0.3384, 0.1802, 0.8195], ["O", 0.4447, 0.6457, 0.3588], ["Si", 0.5361, 0.5763, 0.3403], ["O", 0.4712, 0.7398, 0.7163], ["Si", 0.6695, 0.3307, 0.3525], ["Si", 0.8172, 0.6295, 0.3324], ["O", 0.5642, 0.26, 0.4809], ["O", 0.8667, 0.722, 0.2825], ["H", 0.163, 0.6483, 0.2842], ["H", 0.244, 0.786, 0.1742], ["H", 0.3881, 0.0772, 0.2457], ["H", 0.7573, 0.5792, 0.2055], ["H", 0.5761, 0.0075, 0.8814], ["H", 0.8829, 0.6494, 0.9008], ["H", 0.036, 0.2146, 0.8589], ["H", 0.2862, 0.6606, 0.9237]]}, "structure_after_r2scan": {"lattice_angstrom": [[11.0, 0.0, 0.0], [-5.5, 9.526, 0.0], [0.0, 0.0, 28.106]], "sites_fractional": [["Mo", 0.1735, 0.7284, 0.0455], ["S", 0.8399, 0.3942, 0.9898], ["S", 0.8391, 0.395, 0.1011], ["Mo", 0.3404, 0.0624, 0.0451], ["S", 0.0077, 0.7285, 0.9895], ["S", 0.0063, 0.7287, 0.1006], ["Mo", 0.1737, 0.2287, 0.0452], ["S", 0.8405, 0.8953, 0.9891], ["S", 0.8405, 0.8946, 0.1006], ["Mo", 0.3405, 0.5614, 0.0454], ["S", 0.0066, 0.2283, 0.9898], ["S", 0.0066, 0.2271, 0.1011], ["Mo", 0.5074, 0.8952, 0.0451], ["S", 0.1708, 0.5592, 0.9911], ["S", 0.1734, 0.5611, 0.1011], ["Mo", 0.5071, 0.3952, 0.0449], ["S", 0.1741, 0.0627, 0.9894], ["S", 0.1733, 0.0616, 0.1006], ["Mo", 0.6742, 0.7285, 0.0448], ["S", 0.3402, 0.3953, 0.9894], ["S", 0.3408, 0.395, 0.1008], ["Mo", 0.8402, 0.0613, 0.0452], ["S", 0.5074, 0.7285, 0.9898], ["S", 0.5078, 0.7285, 0.1007], ["Mo", 0.6731, 0.2283, 0.0454], ["S", 0.3403, 0.8954, 0.9897], ["S", 0.3414, 0.8961, 0.1003], ["Mo", 0.8402, 0.5617, 0.045], ["S", 0.507, 0.2284, 0.9894], ["S", 0.5066, 0.2289, 0.1008], ["Mo", 0.007, 0.8953, 0.0448], ["S", 0.6738, 0.5616, 0.9892], ["S", 0.6738, 0.5622, 0.1003], ["Mo", 0.0055, 0.3935, 0.0459], ["S", 0.6738, 0.0623, 0.9898], ["S", 0.6737, 0.0615, 0.1008], ["Si", 0.6437, 0.4119, 0.4582], ["O", 0.2191, 0.5905, 0.6804], ["Si", 0.8959, 0.0187, 0.3136], ["O", 0.5153, 0.3726, 0.7542], ["O", 0.956, 0.1751, 0.3377], ["Si", 0.2094, 0.3843, 0.8112], ["Si", 0.7284, 0.9732, 0.7329], ["Si", 0.1571, 0.6698, 0.7132], ["O", 0.9578, 0.6436, 0.3598], ["N", 0.7146, 0.4458, 0.3103], ["O", 0.5589, 0.3916, 0.6599], ["Si", 0.3627, 0.6839, 0.3962], ["O", 0.7323, 0.9745, 0.3269], ["O", 0.4325, 0.5597, 0.5327], ["N", 0.3247, 0.7028, 0.893], ["O", 0.1971, 0.1127, 0.4087], ["N", 0.3926, 0.0156, 0.5378], ["O", 0.5469, 0.6636, 0.8699], ["O", 0.286, 0.2965, 0.4858], ["O", 0.156, 0.3247, 0.7566], ["Si", 0.4407, 0.8252, 0.7561], ["Si", 0.8806, 0.4477, 0.7476], ["Si", 0.9925, 0.8383, 0.5849], ["Si", 0.4997, 0.2896, 0.8067], ["O", 0.0954, 0.954, 0.8611], ["Si", 0.6428, 0.1659, 0.7511], ["O", 0.1422, 0.7381, 0.8344], ["O", 0.474, 0.8562, 0.3997], ["O", 0.1869, 0.8911, 0.3678], ["N", 0.7534, 0.0332, 0.6788], ["O", 0.1054, 0.9041, 0.247], ["O", 0.6836, 0.1714, 0.5496], ["O", 0.1581, 0.494, 0.8279], ["Si", 0.8961, 0.1453, 0.655], ["Si", 0.5072, 0.6123, 0.4719], ["Si", 0.2384, 0.6652, 0.84], ["O", 0.7568, 0.2386, 0.3469], ["N", 0.8435, 0.0343, 0.5087], ["O", 0.1688, 0.433, 0.5186], ["Si", 0.9019, 0.6692, 0.6786], ["O", 0.4611, 0.2966, 0.2672], ["N", 0.5889, 0.9895, 0.7539], ["O", 0.2487, 0.1274, 0.3201], ["O", 0.8324, 0.7403, 0.71], ["O", 0.8777, 0.2968, 0.471], ["O", 0.3715, 0.9751, 0.245], ["Si", 0.9706, 0.8735, 0.2776], ["Si", 0.6836, 0.3507, 0.6687], ["O", 0.5964, 0.2113, 0.7022], ["Si", 0.4492, 0.3563, 0.7027], ["O", 0.8998, 0.8094, 0.5357], ["N", 0.0672, 0.2006, 0.6672], ["O", 0.0504, 0.5435, 0.7481], ["Si", 0.8209, 0.2771, 0.5801], ["O", 0.6672, 0.4764, 0.212], ["O", 0.6983, 0.6415, 0.3604], ["Si", 0.2804, 0.8564, 0.5499], ["N", 0.8108, 0.9274, 0.7687], ["O", 0.3795, 0.471, 0.8095], ["Si", 0.4852, 0.7702, 0.8659], ["N", 0.6946, 0.6443, 0.7958], ["Si", 0.5494, 0.1181, 0.5142], ["N", 0.9879, 0.9415, 0.3357], ["N", 0.6183, 0.7961, 0.4687], ["O", 0.1324, 0.8224, 0.5738], ["N", 0.0186, 0.0126, 0.5871], ["O", 0.0866, 0.0337, 0.4917], ["O", 0.9714, 0.8008, 0.7873], ["Si", 0.2224, 0.5856, 0.4949], ["N", 0.5983, 0.8409, 0.5682], ["Si", 0.7949, 0.1206, 0.3588], ["O", 0.9002, 0.9669, 0.259], ["O", 0.5029, 0.196, 0.3458], ["Si", 0.9179, 0.4482, 0.495], ["Si", 0.7573, 0.5518, 0.8281], ["Si", 0.1508, 0.0166, 0.3611], ["N", 0.4021, 0.7565, 0.8114], ["O", 0.5885, 0.2089, 0.7978], ["O", 0.6861, 0.3861, 0.4043], ["Si", 0.8233, 0.785, 0.7653], ["Si", 0.13, 0.73, 0.351], ["Si", 0.6667, 0.9096, 0.5175], ["O", 0.8993, 0.7187, 0.6241], ["N", 0.5642, 0.5059, 0.4595], ["O", 0.7479, 0.3121, 0.6247], ["Si", 0.9558, 0.9779, 0.5279], ["O", 0.2117, 0.6629, 0.3799], ["Si", 0.1601, 0.1675, 0.4567], ["N", 0.1705, 0.7275, 0.2926], ["Si", 0.0283, 0.7914, 0.8393], ["O", 0.1902, 0.7447, 0.1996], ["O", 0.0405, 0.2067, 0.443], ["Si", 0.4064, 0.2532, 0.3223], ["O", 0.434, 0.3928, 0.3517], ["O", 0.8008, 0.4894, 0.4833], ["Si", 0.19, 0.1139, 0.8429], ["N", 0.2445, 0.306, 0.5845], ["O", 0.358, 0.4512, 0.6932], ["N", 0.5871, 0.4303, 0.846], ["N", 0.8224, 0.4916, 0.6963], ["O", 0.2911, 0.8045, 0.7369], ["O", 0.4164, 0.6326, 0.6224], ["N", 0.1339, 0.2324, 0.8468], ["N", 0.8822, 0.6651, 0.8681], ["Si", 0.2805, 0.3827, 0.5328], ["Si", 0.2135, 0.8417, 0.2463], ["Si", 0.6052, 0.4495, 0.2654], ["N", 0.3453, 0.6067, 0.4508], ["O", 0.5883, 0.9991, 0.4849], ["Si", 0.0893, 0.1899, 0.603], ["Si", 0.1947, 0.2831, 0.7063], ["Si", 0.4443, 0.6989, 0.5685], ["N", 0.7629, 0.0627, 0.4162], ["O", 0.558, 0.5637, 0.2828], ["O", 0.9168, 0.4229, 0.5521], ["O", 0.6118, 0.9242, 0.8808], ["Si", 0.5421, 0.557, 0.829], ["O", 0.0697, 0.7305, 0.6869], ["O", 0.2958, 0.2145, 0.7038], ["Si", 0.6071, 0.9208, 0.4345], ["Si", 0.3744, 0.6101, 0.6769], ["N", 0.3022, 0.712, 0.5418], ["Si", 0.8831, 0.1545, 0.4614], ["O", 0.817, 0.2761, 0.7492], ["N", 0.9254, 0.2113, 0.6001], ["O", 0.0748, 0.5758, 0.479], ["O", 0.8286, 0.4825, 0.7963], ["N", 0.3384, 0.1697, 0.8197], ["O", 0.4437, 0.6324, 0.3595], ["Si", 0.5338, 0.5618, 0.3409], ["O", 0.4733, 0.7271, 0.7167], ["Si", 0.6662, 0.3161, 0.3531], ["Si", 0.8149, 0.6143, 0.332], ["O", 0.5647, 0.2472, 0.4819], ["O", 0.8637, 0.7064, 0.282], ["H", 0.1723, 0.6395, 0.2831], ["H", 0.255, 0.7928, 0.174], ["H", 0.3876, 0.0693, 0.2474], ["H", 0.76, 0.5558, 0.2085], ["H", 0.5945, 0.0012, 0.8769], ["H", 0.8853, 0.6354, 0.9019], ["H", 0.0392, 0.205, 0.8614], ["H", 0.2915, 0.6484, 0.9236]]}, "definitions": "The barrier for holes is the channel's valence edge less the insulator's, and that for electrons is the insulator's conduction edge less the channel's. By our own rule, the glass's valence edge passes over one filled level for every 20 anions, which in oxides usually puts it 0.2 to 0.7 eV under the highest, and with nitrogen can put it further. Its conduction edge passes over up to as many empty levels that are spread over fewer than ten atoms.", "notes_on_the_results": {"caveats": ["The barriers rest on the dipoles of the film's faces, which the potential and the assumed amount of hydrogen set, and the standard errors leave that out. The potential feels no long-range field, and nothing keeps a film unpolarised. So a stack's barriers are for the film's middle, between faces whose own can differ by up to 1 eV in the stacks that count. An insulator that is grown on a sheet may meet it quite differently, and its screening of the sheet's gap isn't included."]}, "run_times": ["r²SCAN and HSE06 on the channel in our DFT code, 2 runs (3 to 12 atoms): 8 to 30 s each on 16 vCPUs (AMD EPYC, Intel Xeon).", "melt, quench and vibrations of the glass with PET-MAD, 6 runs (118 atoms): 2,823 to 2,901 s each on 4 vCPUs (AMD EPYC).", "r²SCAN relaxation of the glass in our DFT code, 6 runs (118 atoms): 81 to 374 s each on 16 vCPUs (AMD EPYC, Intel Xeon).", "levels of the glass in our DFT code, once with HSE06 and twice with dielectric-dependent PBE0, 6 runs (118 atoms): 159 to 203 s each on 16 vCPUs (AMD EPYC).", "melt and quench of the film with PET-MAD, 16 runs (143 atoms): 2,606 to 3,207 s each on 4 vCPUs (AMD EPYC).", "relaxation of the sheet on the film with PET-MAD and D3, 16 runs (179 atoms): 239 to 822 s each on 4 vCPUs (AMD EPYC, Intel Xeon).", "r²SCAN+rVV10 relaxation of the stack in our DFT code, 16 runs (179 atoms): 53 to 170 s each on 16 vCPUs (AMD EPYC, Intel Xeon)."]}